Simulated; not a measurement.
{"formula": "V2WRu9", "space_group": "R3m", "property": "Mössbauer parameters", "of": {"nucleus": "99Ru"}, "method": {"name": "r²SCAN", "program": "dft", "known_error": "In our tests its isomer shifts missed 11 measured ones by 0.06 mm/s on average, of a range of 1.9."}, "notes": ["The parameters are for atoms at rest. Velocities are for the γ ray of 89.4 keV. The coupling is eQVzz, for the excited level's tabulated quadrupole moment Q of +231 mb (Stone, IAEA, INDC(NDS)-0833, 2021). A site's number counts its element's sites in the structure's order.", "The isomer shift is against Ru metal, from the density at the nucleus by a straight line that is fitted to the measured shifts of 11 sites. Four of those are complex ions, which we calculated in salts of our own choice. We haven't compared this nucleus's calculated couplings with measured ones.", "Spin–orbit coupling is left out, which can move the gradients at and beside W. In our tests it moved some heavy elements' by next to nothing, and Bi's in Bi₂Se₃ by over half."], "structure": {"cell": {"a": 5.416, "c": 19.374}, "sites": [["V", "3a", 0, 0, 0], ["V", "3a", 0, 0, 0.2298], ["W", "3a", 0, 0, 0.4478], ["Ru", "9b", 0.1663, 0.8337, 0.3378], ["Ru", "9b", 0.1687, 0.8313, 0.5588], ["Ru", "9b", 0.1713, 0.8287, 0.7804]], "relaxed_in": "r²SCAN", "starting_structure": "a calculated one, made by putting other elements into a structure from the Materials Project or the Crystallography Open Database and relaxing it with the learned potential PET-OMat"}, "values": {"sites": {"Ru1": {"isomer_shift_mm_per_s": 0.08, "quadrupole_coupling_mm_per_s": 0.09, "Vzz_1e21_V_per_m2": 1.13, "asymmetry": 0.73, "Vzz_axis": "towards a neighbouring V"}, "Ru2": {"isomer_shift_mm_per_s": 0.07, "quadrupole_coupling_mm_per_s": 0.13, "Vzz_1e21_V_per_m2": 1.63, "asymmetry": 0.44, "Vzz_axis": "at right angles to c (towards a neighbouring V)"}, "Ru3": {"isomer_shift_mm_per_s": 0.07, "quadrupole_coupling_mm_per_s": -0.34, "Vzz_1e21_V_per_m2": -4.38, "asymmetry": 0.49, "Vzz_axis": "at right angles to c (towards a neighbouring W)"}}, "mean_isomer_shift_mm_per_s": 0.07}, "ground_state": {"method": "r²SCAN", "program": "dft", "energy_above_hull_meV_per_atom": 67, "magnetic_order": "none"}, "notes_on_the_results": {"notes": ["At Ru1, a coarser mesh of k-points changes the quadrupole coupling by 0.01 mm/s.", "By Löwdin's projections, Ru1's d orbitals hold 7.25 electrons, and dxy + dx²−y² − (dxz + dyz)/2 − dz² is +0.03, with z along the axis of Vzz; Ru2's d orbitals hold 7.26 electrons, and dxy + dx²−y² − (dxz + dyz)/2 − dz² is −0.05, with z along the axis of Vzz; Ru3's d orbitals hold 7.25 electrons, and dxy + dx²−y² − (dxz + dyz)/2 − dz² is −0.06, with z along the axis of Vzz. These counts move charge from anions to cations, so they compare only between sites with like neighbours, and to about 0.03 electron. A positive imbalance makes Vzz more positive, but uneven p orbitals, which aren't counted, often outweigh it."]}, "run_times": {"this_property": ["r²SCAN single point with electric field gradients (12 atoms, 1,372 k-points): 23 s on 16 vCPUs (AMD EPYC).", "r²SCAN single point with electric field gradients (12 atoms, 675 k-points): 40 s on 4 vCPUs (AMD EPYC).", "r²SCAN single point (12 atoms, 675 k-points): 60 s on 4 vCPUs (AMD EPYC).", "Together these used 13 vCPU-minutes."]}}